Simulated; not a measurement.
{"formula": "FeSb3(PO4)6", "space_group": "R3", "property": "relaxed structure and formation energy", "method": {"name": "r²SCAN+U (U = 2.5 eV on Fe)", "program": "dft", "known_error": "On oxides and halides with a U in our tests, it missed measured formation enthalpies by 0.03 eV per atom and volumes by 1% on average. Its competing phases and elements may have used any of our builds. Put on one zero, their energies agreed within 0.13 meV per atom in nine of ten, but about one magnetic run in fifty ended in another state."}, "notes": ["The values with spin–orbit coupling rest on a further run, with no atom moved and the spins started along c. All the others leave it out.", "The hull is built from a list of measured and predicted phases of these elements, in the same method. Most of those were relaxed by a learned potential and then loosely by DFT, which in a few left the potential's cell as it was.", "The energies of the metals with a U, and of O₂, F₂ and Cl₂, each have a shift that is fitted to measured formation enthalpies.", "A label such as Sb1 counts that element's sites, in the structure's order.", "The formation energy is relative to Fe's fitted energy, rhombohedral Sb, black P (measured enthalpies usually start from red P or else from white P, which lies higher) and O₂'s fitted energy.", "In our tests on oxides, the gap in r²SCAN with a U missed measured ones by 0.5 eV on average, and was about as often too wide as too narrow.", "r²SCAN+U can choose the wrong magnetic order, or give one to a crystal that really has none."], "caution": "Some of these results are doubtful; see the notes after them.", "structure": {"cell": {"a": 8.322, "c": 22.278}, "sites": [["Fe", "3a", 0, 0, 0.0038], ["Sb", "3a", 0, 0, 0.2145], ["Sb", "3a", 0, 0, 0.5002], ["Sb", "3a", 0, 0, 0.7094], ["P", "9b", 0.0027, 0.2859, 0.1059], ["P", "9b", -0.002, 0.7128, 0.6087], ["O", "9b", 0.0808, 0.2189, 0.7601], ["O", "9b", 0.0805, 0.2206, 0.0576], ["O", "9b", -0.007, 0.8014, 0.5484], ["O", "9b", -0.0236, 0.8061, 0.2691], ["O", "9b", 0.1445, 0.46, 0.8337], ["O", "9b", 0.1991, 0.7534, 0.3251], ["O", "9b", 0.1898, 0.7521, 0.6222], ["O", "9b", 0.1297, 0.4972, 0.1153]], "relaxed_in": "r²SCAN+U (U = 2.5 eV on Fe)", "before_relaxation": {"source": "a calculated one from the Materials Project", "space_group": "R3", "cell": {"a": 8.634, "c": 22.121}, "sites": [["Fe", "3a", 0, 0, 0], ["Sb", "3a", 0, 0, 0.214], ["Sb", "3a", 0, 0, 0.5011], ["Sb", "3a", 0, 0, 0.7144], ["P", "9b", 0.0005, 0.286, 0.1062], ["P", "9b", 0.0034, 0.7115, 0.6076], ["O", "9b", 0.028, 0.1919, 0.7699], ["O", "9b", 0.0302, 0.2039, 0.0508], ["O", "9b", 0.03, 0.8259, 0.55], ["O", "9b", 0.0324, 0.8386, 0.2691], ["O", "9b", 0.1577, 0.4585, 0.8323], ["O", "9b", 0.1622, 0.702, 0.3314], ["O", "9b", 0.1673, 0.6956, 0.6131], ["O", "9b", 0.1689, 0.4745, 0.1132]]}}, "values": {"formation_energy_eV_per_atom": -2.158, "energy_above_hull_meV_per_atom": 0, "band_gap_eV": 3.4, "gap_is_direct": false, "least_direct_gap_eV": 3.55, "density_g_per_cm3": 3.69, "volume_Å3_per_atom": 13.1, "magnetic_order": "ferromagnetic", "kind_of_order_is_decided_in_this_method": false, "net_moment_μB_per_formula_unit": 5.0, "formation_energy_with_spin_orbit_eV_per_atom": -2.154, "band_gap_with_spin_orbit_eV": 3.39, "dimensions_of_bonding": 3, "is_polar": true, "nearest_neighbours_Å": {"P–O": 1.49, "Sb–O": 1.95, "Fe–O": 1.98}, "neighbours": {"Fe": "6 O (3 at 1.98 and 3 at 2.01 Å) [FeO₆ octahedron]", "Sb1, Sb2 and Sb3": "6 O at 1.95 to 1.97 Å [SbO₆ octahedron, angles 85 to 97°]", "P1 and P2": "4 O at 1.49 to 1.56 Å", "O1, O3, O4, O5, O6 and O8": "1 P at 1.54 to 1.56 Å and 1 Sb at 1.95 to 1.97 Å (P–O–Sb 136 to 153°)", "O2 and O7": "1 P at 1.49 Å and 1 Fe at 1.98 to 2.01 Å (P–O–Fe 139 to 143°)"}, "lowest_mixture_of_other_formulas": [{"formula": "FeSb(P2O7)2", "space_group": "Pna2_1", "share_of_atoms": 0.588, "formation_energy_eV_per_atom": -2.214, "structure_is_from": "the Materials Project"}, {"formula": "SbO(PO4)", "space_group": "C2/c", "share_of_atoms": 0.412, "formation_energy_eV_per_atom": -2.045, "structure_is_from": "the Materials Project"}], "energy_above_that_mixture_meV_per_atom": -13}, "notes_on_the_results": {"notes": ["DFT reaches this structure both by itself and after a learned potential has taken the relaxation's first steps. No distortion of lower symmetry was looked for, except any that an order of spins or orbitals brings, so the crystal may be unstable against one.", "The crystal's relaxation moved far from the starting structure.", "Through its 6 O, Fe shares corners with 6 P. Through its 6 O, each Sb shares corners with 6 P. Through its 4 O, each P shares corners with 1 Fe and 3 Sb.", "The magnetic order is undecided, since the lowest states are too close to rank with confidence. The spins lie 8.3 Å or more apart and hardly couple, so they would be paramagnetic at all but the lowest temperatures.", "Occupations of the d shells' natural orbitals, out of 1 for each spin, with U = 2.5 eV on Fe: Fe, majority 0.99 × 5 and minority 0.21 × 2, 0.09, 0.08 × 2.", "The band gap runs from the top of the valence bands at the zone-boundary point k = (0, 0.5, 1) in the majority spin to the bottom of the conduction bands at the zone-boundary point k = (0, 0, 1.5) in the other. The least direct gap within one spin lies at a point near k = (0, 0, 0.74). Here k is in the reciprocal axes of the conventional cell."]}, "run_times": {"relaxation_and_ground_state": ["The learned potential PET-OMat, first guess at the structure, which DFT may not use (34 atoms): 15 s on 4 vCPUs (AMD EPYC).", "r²SCAN+U single point, 11 runs (spin-polarised): from 10 s (34 atoms, 25 k-points) to 2.0 min (68 atoms, 54 k-points) on 16 vCPUs (AMD EPYC), summing to 5.5 min.", "r²SCAN+U single point (34 atoms, 25 k-points, light settings): 13 s on 4 vCPUs (AMD EPYC).", "r²SCAN+U relaxation, 2 runs (34 atoms, spin-polarised): 21 s (25 k-points, 6 steps) and 25 s (16 k-points, 9 steps) on 16 vCPUs (AMD EPYC).", "r²SCAN+U single point with band energies, 3 runs (34 atoms, spin-polarised): from 23 s (16 k-points, bands at 16 k-points) to 95 s (108 k-points, bands at 65 k-points) on 16 vCPUs (AMD EPYC), summing to 3.0 min.", "r²SCAN+U+SOC single point with band energies (34 atoms, 16 k-points, bands at 16 k-points): 3.5 min on 16 vCPUs (AMD EPYC).", "Together these used 3.4 vCPU-hours."]}}